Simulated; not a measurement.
{"reaction": "MgCp(NH2) → MgCp + NH2", "what": "Loss of NH2 from amido(cyclopentadienyl)magnesium as a radical, in the gas", "ligands": {"Cp": "cyclopentadienyl", "NH2": "amido"}, "about": "Each species is calculated as one uncharged molecule in vacuum, in its lowest form found, whatever its form in a real solid, liquid or vapour. Molecules are chosen to fill series, and some have never been made.", "series": ["Loss of X from MgCpX as a radical, in the gas", "Loss of NH2 from Mg(NH2)Z as a radical, in the gas"], "method": {"program": "The DFT code, in Gaussian basis sets, with all electrons and scalar relativity (X2C).", "structures": "Shapes, conformers and spins were searched with the learned potential OrbMol-v2. The lowest few of each spin were then relaxed in PBE0-D3(BJ), which also gave the harmonic vibrations. That used x2c-TZVPPall on C and H, and the energies' basis on other atoms.", "energies": "Single points on those structures, each with a search for lower electronic states, in x2c-TZVPPall (quadruple zeta from K on) with added diffuse functions, and with no counterpoise correction. Open shells are unrestricted, and so is a singlet where that lowers it. Each species has the spin that is lowest in ωB97M-V, which is the main method. ωB97M(2) is a double hybrid.", "CCSD(T)": "On restricted Hartree–Fock orbitals, in x2c-TZVPPall, plus MP2's change on going to x2c-QZVPPall with added diffuse functions. Hf to Hg instead have cc-pwCVTZ-PP and cc-pwCVQZ-PP, with core potentials. The valence is correlated, with any shells just under it, and the rest is frozen. It isn't extrapolated to a complete basis.", "thermal_terms": "An ideal gas at 1 bar, of rigid rotors with PBE0-D3(BJ)'s unscaled harmonic vibrations. The entropy of modes under about 100 cm⁻¹ is damped by Grimme's formula. Only one conformer counts, so entropies and free energies of floppy molecules are rough. All the methods share these terms, and the spin–orbit shift.", "charges_and_bond_orders": "Intrinsic charges and spin populations come from the DFT code's own form of intrinsic atomic orbitals, and bond orders are Wiberg–Mayer indices in similar orbitals.", "spin_orbit_coupling": "Only degenerate radicals' first-order lowering is counted, from their PBE0 orbitals, or for a free atom from the DFT code's built-in PBE atom."}, "check_against_measurements": "This reaction counts as unchecked, as the check had too few cases like it. On 36 measured main-group bond enthalpies (nearly all to H, halogens or alkyls, and none of them to Ga or In), ωB97M-V is off by a mean of 10 kJ/mol (3.1%), and passes the marks that were set beforehand.", "check_of_the_search": "Of 139 random reactions that were searched again, with 2.5 times the effort and other random starts, 0 of 263 species and 2 of 32 saddles came out over 4 kJ/mol lower. The largest fall in a barrier was 41 kJ/mol (13%). The reaction enthalpies moved by a mean of 0.1 kJ/mol (0.04%). That leaves out 1 whose repeat hadn't ended.", "products_less_reactants": {"enthalpy_at_298_K_kJ_per_mol": {"ωB97M-V": 358.5, "PBE0-D3(BJ)": 330.5, "r²SCAN-D4": 327.1, "ωB97M(2)": 341.8, "CCSD(T)": 349.1}, "agreement": "The 5 values agree on its sign. They span 31 kJ/mol, or 9% of ωB97M-V's.", "its_parts_kJ_per_mol": {"ωB97M-V electronic energy": 369.5, "spin–orbit shift": 0.0, "PBE0-D3(BJ) zero-point energy": -12.5, "heating to 298 K": 1.5}, "PBE0-D3(BJ)_entropy_at_298_K_J_per_mol_K": 118, "ωB97M-V_Gibbs_energy_at_1_bar_kJ_per_mol": {"298 K": 323, "500 K": 298, "700 K": 273}, "D3(BJ)_dispersion's_part_of_PBE0's_value_kJ_per_mol": 4.4}, "the_broken_bond_in_PBE0-D3(BJ)": {"ligand": "NH2", "distances_Å": {"Mg–N": 1.889}, "bond_order": 0.47, "relaxed_force_constant_N_per_m": 269, "ligand's_intrinsic_charge_e": -0.79, "ligand's_Bader_charge_e": -0.85, "electronic_energy_to_part_the_unrelaxed_fragments_kJ_per_mol": 343, "their_relaxation_afterwards_kJ_per_mol": {"the rest": -1, "the ligand": -2}}, "ceilings_on_the_rate": {"method": "A rough ceiling, as no path was searched: the equilibrium constant, times the rate at which the two products would rejoin if every collision of hard spheres 5 Å across did so, and at most kT/h. A barrier to rejoining, a change of spin or the need to line up makes the real rate lower, perhaps by powers of ten. It's the forward rate alone, in the high-pressure limit, so a small molecule at a reactor's pressure can be far slower, and a surface far faster. The rates aren't checked against measurements, and an error of 10 kJ/mol changes one 8-fold at 300 °C. The methods share their entropies, whose error can be tenfold too, and isn't in the spread.", "200 °C": {"log10_of_the_rate_per_s": {"ωB97M-V": -23.3, "PBE0-D3(BJ)": -20.2, "r²SCAN-D4": -19.8, "ωB97M(2)": -21.4, "CCSD(T)": -22.2}, "spread_across_methods_in_powers_of_ten": 3.5, "in_ωB97M-V": {"set_by": "the products' parting", "ΔH_kJ_per_mol": 357, "log10_of_the_prefactor_of_exp(−ΔH/RT)_per_s": 16.1}}, "300 °C": {"log10_of_the_rate_per_s": {"ωB97M-V": -16.4, "PBE0-D3(BJ)": -13.8, "r²SCAN-D4": -13.5, "ωB97M(2)": -14.8, "CCSD(T)": -15.5}, "spread_across_methods_in_powers_of_ten": 2.9, "in_ωB97M-V": {"set_by": "the products' parting", "ΔH_kJ_per_mol": 356, "log10_of_the_prefactor_of_exp(−ΔH/RT)_per_s": 16.0}}, "400 °C": {"log10_of_the_rate_per_s": {"ωB97M-V": -11.5, "PBE0-D3(BJ)": -9.3, "r²SCAN-D4": -9.1, "ωB97M(2)": -10.2, "CCSD(T)": -10.8}, "spread_across_methods_in_powers_of_ten": 2.4, "in_ωB97M-V": {"set_by": "the products' parting", "ΔH_kJ_per_mol": 354, "log10_of_the_prefactor_of_exp(−ΔH/RT)_per_s": 16.0}}}, "species": [{"species": "MgCp(NH2)", "name": "amido(cyclopentadienyl)magnesium", "formula": "C5H7MgN", "spin": "singlet", "starts_relaxed": {"by the learned potential": 32, "by DFT, until clearly higher": 1}, "in_PBE0-D3(BJ)": {"bonds_to_the_centre": [{"ligand": "Cp", "count": 1, "binds": "by 5 of its 5 possible donor atoms", "distances_Å": {"Mg–C": [2.309, 2.312, 2.312, 2.313, 2.313]}, "sum_of_those_bonds'_orders": 0.28, "ligand's_intrinsic_charge_e": -0.91}, {"ligand": "NH2", "count": 1, "distances_Å": {"Mg–N": 1.889}, "bond_order": 0.47, "relaxed_force_constant_N_per_m": 269, "ligand's_intrinsic_charge_e": -0.79}], "angles_degrees": {"Cp–Mg–N": [180]}, "centre's_charge_e": {"intrinsic": 1.7, "Bader": 1.7}, "dipole_moment_D": 0.6, "highest_filled_level_eV": -5.94, "orbital_gap_eV": 5.38, "zero_point_energy_kJ_per_mol": 282.3, "entropy_at_298_K_J_per_mol_K": 371, "strongest_harmonic_infrared_bands_[cm⁻¹,km/mol]": [[227, 78], [521, 46], [718, 72], [806, 308], [1033, 51]], "atoms_Å": "Mg 0.000 0.000 0.000; C -0.213 1.073 -2.034; C 0.301 2.009 -1.104; C 1.572 1.553 -0.683; C 1.845 0.337 -1.354; C 0.743 0.041 -2.189; H -1.157 1.147 -2.554; H -0.185 2.919 -0.785; H 2.229 2.058 0.010; H 2.748 -0.249 -1.263; H 0.654 -0.814 -2.843; N -0.813 -0.960 1.409; H -1.796 -1.158 1.514; H -0.342 -1.378 2.196"}}, {"species": "MgCp", "name": "(cyclopentadienyl)magnesium", "formula": "C5H5Mg", "spin": "doublet", "⟨S²⟩_in_ωB97M-V": 0.75, "starts_relaxed": {"by the learned potential": 24, "by DFT, until clearly higher": 1}, "in_PBE0-D3(BJ)": {"bonds_to_the_centre": [{"ligand": "Cp", "count": 1, "binds": "by 5 of its 5 possible donor atoms", "distances_Å": {"Mg–C": [2.349, 2.349, 2.351, 2.352, 2.353]}, "sum_of_those_bonds'_orders": 0.27, "ligand's_intrinsic_charge_e": -0.94}], "centre's_charge_e": {"intrinsic": 0.94, "Bader": 0.89}, "centre's_intrinsic_spin_population": 0.94, "dipole_moment_D": 0.46, "highest_filled_level_eV": -4.89, "orbital_gap_eV": 2.96, "zero_point_energy_kJ_per_mol": 219.4, "entropy_at_298_K_J_per_mol_K": 295, "strongest_harmonic_infrared_bands_[cm⁻¹,km/mol]": [[383, 48], [802, 247], [1033, 30], [1156, 8], [1470, 5]], "atoms_Å": "Mg 0.000 0.000 0.000; C -0.815 2.184 -0.316; C 0.221 2.251 0.643; C 1.426 1.867 0.013; C 1.135 1.562 -1.337; C -0.250 1.758 -1.540; H -1.852 2.436 -0.150; H 0.114 2.563 1.672; H 2.402 1.834 0.474; H 1.850 1.255 -2.087; H -0.779 1.628 -2.472"}}, {"species": "NH2", "name": "aminyl radical", "formula": "H2N", "smiles": "[NH2]", "spin": "doublet", "⟨S²⟩_in_ωB97M-V": 0.753}], "run_times": ["search over shapes, conformers and spins, with the learned potential OrbMol-v2, 3 runs (3 to 14 atoms): 13 to 62 s each on 4 vCPUs (AMD EPYC).", "PBE0-D3(BJ) relaxations and vibrations, in the DFT code, 3 runs (3 to 14 atoms): 11 to 49 s each on 4 vCPUs (AMD EPYC).", "single points in four functionals, with PBE0's charges and bond orders, in the DFT code, 3 runs (3 to 14 atoms): 13 to 91 s each on 4 vCPUs (AMD EPYC).", "CCSD(T) in a triple-zeta basis, and MP2 in a quadruple-zeta one, in the DFT code, 2 runs (11 to 14 atoms): 43 to 84 s each on 16 vCPUs (AMD EPYC).", "CCSD(T) in a triple-zeta basis, and MP2 in a quadruple-zeta one, in the DFT code (3 atoms): 6 s on 4 vCPUs (AMD EPYC).", "PBE0-D3(BJ) single points of the two unrelaxed fragments, in the DFT code (11 atoms): 8 s on 4 vCPUs (AMD EPYC)."]}